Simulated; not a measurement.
{"formula": "Ba2GeSb2", "space_group": "P2_1/c", "property": "relaxed structure and formation energy", "method": {"name": "r²SCAN+rVV10", "program": "dft"}, "notes": ["A learned potential took the relaxation's first steps, and DFT finished it. No distortion of lower symmetry was looked for, except any that an order of spins or orbitals brings, so the crystal may be unstable against one.", "The values with spin–orbit coupling rest on a further run, with no atom moved. All the others leave it out.", "The hull is built from a list of measured and predicted phases of these elements, in the same method. Most of those were relaxed by a learned potential and then loosely by DFT, which in a few left the potential's cell as it was.", "A label such as Ba1 counts that element's sites, in the structure's order.", "The formation energy is relative to bcc Ba, diamond Ge and rhombohedral Sb.", "Our list of phases has no other structure of this formula, so none was compared."], "caution": "Some of these results are doubtful; see the notes after them.", "values": {"formation_energy_eV_per_atom": -0.982, "energy_above_hull_meV_per_atom": 0, "cohesive_energy_eV_per_atom": 3.8, "band_gap_eV": 0.48, "gap_is_direct": false, "least_direct_gap_eV": 0.68, "density_g_per_cm3": 5.41, "volume_Å3_per_atom": 36.28, "magnetic_order": "none", "formation_energy_with_spin_orbit_eV_per_atom": -0.985, "band_gap_with_spin_orbit_eV": 0.45, "least_direct_gap_with_spin_orbit_eV": 0.65, "dimensions_of_bonding": 3, "is_polar": false, "nearest_neighbours_Å": {"Ge–Ge": 2.44, "Ge–Sb": 2.6, "Ba–Sb": 3.47}, "neighbours": {"Ba1": "6 Sb at 3.49 to 3.67 Å and 1 Ge at 3.77 Å", "Ba2": "6 Sb at 3.47 to 3.76 Å, 2 Ge at 3.49 and 3.51 Å and 1 Ba at 3.76 Å [2 more Ge at 3.97 to 3.98 Å]", "Ge": "1 Ge at 2.44 Å, 2 Sb at 2.60 and 2.61 Å and 3 Ba (1 at 3.49, 1 at 3.51 and 1 at 3.77 Å) [2 more Ba at 3.97 to 3.98 Å]", "Sb1": "1 Ge at 2.61 Å and 6 Ba at 3.47 to 3.74 Å", "Sb2": "1 Ge at 2.60 Å and 6 Ba at 3.49 to 3.76 Å"}, "lowest_mixture_of_other_formulas": [{"formula": "Ba5Sb4", "space_group": "Cmce", "share_of_atoms": 0.45, "formation_energy_eV_per_atom": -1.316, "structure_is_from": "the Materials Project"}, {"formula": "Ba3Sb4", "space_group": "Fdd2", "share_of_atoms": 0.35, "formation_energy_eV_per_atom": -1.104, "structure_is_by_analogy": true}, {"formula": "Ge", "share_of_atoms": 0.2}], "energy_above_that_mixture_meV_per_atom": -4}, "structure": {"cell": {"a": 9.227, "b": 10.134, "c": 8.077, "beta": 106.13}, "sites": [["Ba", "4e", 0.007, 0.1407, 0.2497], ["Ba", "4e", 0.4875, 0.1617, 0.1089], ["Ge", "4e", 0.3686, 0.5333, 0.9772], ["Sb", "4e", 0.2394, 0.0992, 0.6745], ["Sb", "4e", 0.2444, 0.6047, 0.6601]], "relaxed_in": "r²SCAN+rVV10", "before_relaxation": {"source": "a guess, made by putting other elements into another crystal's structure, and relaxing or resizing it with learned potentials", "space_group": "P2_1/c", "cell": {"a": 9.253, "b": 10.256, "c": 8.135, "beta": 106.03}, "sites": [["Ba", "4e", 0.0058, 0.1399, 0.248], ["Ba", "4e", 0.4871, 0.1614, 0.1078], ["Ge", "4e", 0.3696, 0.5284, 0.9758], ["Sb", "4e", 0.2407, 0.1004, 0.6731], ["Sb", "4e", 0.2457, 0.6037, 0.6631]]}}, "notes_on_the_results": {"notes": ["With a gap as narrow as this crystal's, r²SCAN+rVV10 can put the wrong valley lowest, as it does in Ge.", "The relaxed crystal is itself among the listed phases, one built by analogy with a form of Ba₂GeAs₂.", "No moments survive from a start with parallel spins.", "The band gap is indirect, from Γ to a point near k = (0.17, 0, 0.38). The least direct gap lies at Γ. Here k is in the reciprocal axes of the conventional cell.", "In r²SCAN+rVV10, a gap as narrow as this crystal's is often half the real one, or less."], "on_the_method": {"known_error": "On compounds with a large volume per atom in our tests, it missed measured formation enthalpies by 0.06 eV per atom and volumes by 1.7% on average. Its competing phases and elements may have used any of our builds. Put on one zero, their energies agreed within 0.13 meV per atom in nine of ten, but about one magnetic run in fifty ended in another state."}}, "run_times": {"relaxation_and_ground_state": ["The learned potential PET-MAD, first guess at the structure, which DFT may not use (20 atoms): 16 s on 4 vCPUs (AMD EPYC).", "r²SCAN+rVV10 single point (20 atoms, 16 k-points, spin-polarised): 14 s on 16 vCPUs (AMD EPYC).", "r²SCAN+rVV10 single point (20 atoms, 20 k-points): 21 s on 4 vCPUs (AMD EPYC).", "r²SCAN+rVV10 relaxation, 2 runs (20 atoms): 21 s (60 k-points, 2 steps) and 34 s (36 k-points, 7 steps) on 16 vCPUs (AMD EPYC).", "r²SCAN+rVV10 single point with band energies, 3 runs (20 atoms, 36 k-points): from 13 s (bands at 10 k-points) to 33 s (bands at 76 k-points) on 16 vCPUs (AMD EPYC), summing to 62 s.", "r²SCAN+rVV10+SOC single point with band energies (20 atoms, 20 k-points, bands at 14 k-points): 39 s on 16 vCPUs (AMD EPYC).", "Together these used 48 vCPU-minutes."]}}